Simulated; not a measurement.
{"formula": "K2PtTeS", "space_group": "Imm2", "property": "band gap", "method": {"name": "HSE06, without phonons or spin–orbit coupling, but for the values that name the coupling", "program": "dft", "known_error": "In our tests on nine compounds of Pd, Pt or Ir without moments, none an oxide, fluoride or chloride, HSE06 missed the measured gap by 0.3 eV on average, either way."}, "notes": ["HSE06's band edges were sought on its k-mesh, at points where the ground state's bands lie at or near their edges, and where its own levels pointed to a narrower gap. So a place that symmetry doesn't fix is usually taken from those bands, and is only rough.", "The change that spin–orbit coupling makes to the gap is from HSE06 made self-consistent with it.", "Coordinates of k are in the reciprocal axes of the conventional cell."], "values": {"band_gap_eV": 1.95, "gap_type": "indirect", "valence_top_at": "near k = (0.47, 0, 0)", "conduction_bottom_at": "near k = (0.26, 0, 0.5)", "least_direct_gap_eV": 2.57, "least_direct_gap_at": "near k = (0.23, 0, 0.51)", "band_gap_with_spin_orbit_eV": 1.84, "least_direct_gap_with_spin_orbit_eV": 2.33}, "structure": {"cell": {"a": 3.77, "b": 9.847, "c": 7.469}, "sites": [["K", "4d", 0, 0.1945, 0], ["Pt", "2a", 0, 0, 0.4496], ["Te", "2b", 0, 0.5, 0.1914], ["S", "2b", 0, 0.5, 0.748]], "relaxed_in": "r²SCAN+rVV10", "starting_structure": "a calculated one from the Open Quantum Materials Database"}, "ground_state": {"method": "r²SCAN+rVV10", "program": "dft", "energy_above_hull_meV_per_atom": 43, "band_gap_eV": 1.23, "band_gap_with_spin_orbit_eV": 1.11, "magnetic_order": "none"}, "run_times": {"this_property": ["HSE06 single point with band energies, 2 runs (5 atoms): 11 s (135 k-points, bands at 9 k-points) and 11 s (45 k-points, bands at 4 k-points) on 16 vCPUs.", "HSE06+SOC single point with band energies (5 atoms, 45 k-points, bands at 4 k-points): 81 s on 16 vCPUs (Intel Xeon).", "Together these used 27 vCPU-minutes."]}}